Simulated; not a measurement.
{"formula": "NiPt3Zn", "space_group": "C2/m", "property": "electric field gradients and quadrupole couplings", "method": {"name": "r²SCAN", "program": "our DFT code", "known_error": "These runs use our DFT code's usual PAW data, as the ground state did."}, "notes": ["The gradients are for atoms at rest. Vzz is the tensor's principal value of largest size. A coupling is the size of eQVzz/h, for the isotope's tabulated quadrupole moment Q (Stone, IAEA, INDC(NDS)-0833, 2021). A site's number counts its element's sites in the structure's order.", "Spin–orbit coupling is left out, which can move the gradients at and beside Pt. In our tests it moved some heavy elements' by next to nothing, and Bi's in Bi₂Se₃ by over half.", "The gradients are those of the magnetic state, whose order, uneven filling of the orbitals or slight distortion can give a site a gradient or an asymmetry that the structure's symmetry forbids. Where it makes a site's atoms differ, the largest is given. An NQR line leaves out the hyperfine field of that order, which would split it.", "The remaining notes are on the crystal's structure and ground state.", "r²SCAN can give a metal moments that are too large, or that the real one lacks, and can choose the wrong order."], "caution": "Some of these results are doubtful; see the notes after them.", "structure": {"cell": {"a": 8.659, "b": 3.791, "c": 8.589, "beta": 91.56}, "sites": [["Ni", "4i", 0.2475, 0, 0.2496], ["Pt", "4i", 0.1556, 0, 0.5581], ["Pt", "4i", 0.348, 0, 0.9479], ["Pt", "4i", 0.4563, 0, 0.6572], ["Zn", "4i", 0.0519, 0, 0.8486]], "relaxed_in": "r²SCAN", "starting_structure": "a calculated one from the Alexandria database"}, "values": {"sites": {"Ni": {"Vzz_1e21_V_per_m2": -5.03, "asymmetry": 0.01, "isotope": "61Ni", "quadrupole_coupling_size_MHz": 19.7, "highest_NQR_line_MHz": 9.85}, "Pt1": {"Vzz_1e21_V_per_m2": -2.04, "asymmetry": 0.84, "Vzz_axis": "at 76° to its shortest bond (to Ni)"}, "Pt2": {"Vzz_1e21_V_per_m2": -7.53, "asymmetry": 0.4, "Vzz_axis": "at 85° to its shortest bond (to Ni)"}, "Pt3": {"Vzz_1e21_V_per_m2": -4.58, "asymmetry": 0.2, "Vzz_axis": "towards a neighbouring Pt"}, "Zn": {"Vzz_1e21_V_per_m2": 1.75, "asymmetry": 0.11, "isotope": "67Zn", "quadrupole_coupling_size_MHz": 5.16, "highest_NQR_line_MHz": 1.54}}}, "ground_state": {"method": "r²SCAN", "program": "our DFT code", "energy_above_hull_meV_per_atom": 74, "magnetic_order": "ferromagnetic"}, "notes_on_the_results": {"notes": ["By Löwdin's projections in our DFT code, Pt1's d orbitals hold 9.03 electrons, and dxy + dx²−y² − (dxz + dyz)/2 − dz² is −0.03, with z along the axis of Vzz; Pt2's d orbitals hold 9.21 electrons, and dxy + dx²−y² − (dxz + dyz)/2 − dz² is +0.03, with z along the axis of Vzz; Pt3's d orbitals hold 9.09 electrons, and dxy + dx²−y² − (dxz + dyz)/2 − dz² is +0.05, with z along the axis of Vzz. These counts move charge from anions to cations, so they compare only between sites with like neighbours, and to about 0.03 electron. A positive imbalance makes Vzz more positive, but uneven p orbitals, which aren't counted, often outweigh it.", "The gradient at Pt1, Pt2 and Pt3 is what is left of large parts that cancel.", "The gradient at Ni is less sure than the known error says. In our repeats of gradients over 0.3 × 10²¹ V/m² that passed our other checks, our DFT code's and VASP's sizes differed by over a quarter at 17 of 48 sites of Ni, against 4% of the sites of most other elements.", "At Ni and Zn, a coarser mesh of k-points may change the gradient by up to a quarter, or by 0.04 × 10²¹ V/m² where it is small.", "We haven't compared a gradient at Pt1, Pt2 and Pt3 with measurement, so the known error doesn't cover it.", "Where the asymmetry is near 1, Vzz's sign and axis say little.", "The remaining notes are on the crystal's structure and ground state.", "Another structure of this formula, one from Alexandria in space group Cmcm, lies 71 meV per atom below the crystal."]}, "run_times": {"this_property": ["Our DFT code, r²SCAN single point with electric field gradients (10 atoms, 3,000 k-points, spin-polarised): 6.1 min on 16 vCPUs (Intel Xeon).", "Our DFT code, r²SCAN single point with electric field gradients on a coarser k-mesh as a check (10 atoms, 1,440 k-points, spin-polarised): 6.5 min on 16 vCPUs (Intel Xeon).", "Our DFT code, r²SCAN single point (10 atoms, 648 k-points, spin-polarised): 93 s on 16 vCPUs (Intel Xeon).", "Together these used 3.8 vCPU-hours."]}}